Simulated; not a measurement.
{"formula": "Cd3(BO3)(PO4)", "space_group": "Pna2_1", "property": "spontaneous polarisation and its reversal", "method": {"name": "r²SCAN, by the Berry phase along a path from a relaxed non-polar structure, at 0 K", "program": "The DFT code, with our own scripts for that structure, the path, the branch and the barrier", "known_error": "No measurement tests this route's polarisation, but those of 22 ferroelectric phases were typically 28% from the measured ones in our tests."}, "notes": ["The polarisation by this route is the change from the reference, a non-polar structure halfway to the reversed crystal, on the one branch that the Berry phase follows over 8 points of a path from there to the crystal, which are interpolated and not relaxed. It is the charge that this route carries, and one that moves other atoms, or turns whole molecules, can give another size or the opposite sign.", "The reference was relaxed with its symmetry held, and is given with its own axes, origin and order of sites.", "The shifts of the crystal's sites run from the reference to the crystal, and are measured from the mean of the O atoms.", "The reference is the top of the path. Another route could be easier.", "The ideal field comes from the path's steepest slope of the energy against the polarisation, with the whole crystal turning over at once. Real crystals switch at far lower fields, by moving the walls between domains, if they don't break down first.", "The search went on to far references, which take a large shear, or a shift of over 1.2 Å for some atom or 0.56 Å as a root mean square.", "Of five far references that were found, DFT was given only the two that a learned potential, PET-OMat, chose after relaxing each itself. No value here is the potential's.", "References were sought only in the crystal's primitive cell. An antipolar order that needs a larger cell wasn't tried, and could lie far lower, even below the crystal.", "The remaining notes are on the crystal's structure and ground state.", "The gap in r²SCAN is typically 20 to 30% too narrow, by our tests."], "caution": "Some of these results are doubtful; see the notes after them.", "values": {"spontaneous_polarisation_μC_per_cm2": null, "switching_barrier_upper_bound_meV_per_atom": 278, "polar_well_depth_upper_bound_meV_per_atom": 278, "ideal_switching_field_upper_bound_MV_per_cm": 112, "polarisation_by_this_route_μC_per_cm2": 52.8, "its_components_along_the_axes_μC_per_cm2": {"c": 52.8}, "quanta_between_branches_μC_per_cm2": {"c": 13.6}, "shifts_along_the_polarisation_Å": {"Cd1": 0.37, "Cd2": 0.29, "Cd3": 0.31, "B": 0.29, "P": 0.42, "O1": -0.23, "O2": -0.58, "O3": 0.01, "O4": -0.05, "O5": 0.04, "O6": 0.19, "O7": 0.62}, "reference_band_gap_eV": 1.61, "reference_energy_above_the_crystal_meV_per_atom": 278, "reference_structure": {"space_group": "Pnma", "cell": {"a": 13.552, "b": 4.836, "c": 9.101}, "sites": [["Cd", "4c", 0.1009, 0.25, 0.0969], ["Cd", "4c", 0.2557, 0.25, 0.7724], ["Cd", "4c", 0.3623, 0.25, 0.1033], ["B", "4c", 0.2662, 0.25, 0.4395], ["P", "4c", 0.0018, 0.25, 0.7354], ["O", "4c", 0.1024, 0.25, 0.6652], ["O", "4c", 0.2475, 0.25, 0.2906], ["O", "4c", 0.4113, 0.25, 0.8601], ["O", "4c", 0.4874, 0.25, 0.6016], ["O", "4c", 0.4937, 0.25, 0.2347], ["O", "8d", 0.2268, 0.5073, 0.0143]]}}, "structure": {"cell": {"a": 13.264, "b": 8.858, "c": 5.094}, "sites": [["Cd", "4a", 0.0979, 0.0896, 0], ["Cd", "4a", 0.138, 0.5961, 0.483], ["Cd", "4a", 0.2464, 0.2607, 0.4868], ["B", "4a", 0.2281, 0.9299, 0.4843], ["P", "4a", 0.004, 0.7301, 0.0086], ["O", "4a", 0.0041, 0.1121, 0.3824], ["O", "4a", 0.0102, 0.7455, 0.3118], ["O", "4a", 0.0901, 0.3609, 0.4279], ["O", "4a", 0.099, 0.6456, 0.9172], ["O", "4a", 0.2188, 0.0388, 0.677], ["O", "4a", 0.2201, 0.9672, 0.2215], ["O", "4a", 0.2489, 0.7818, 0.5486]], "relaxed_in": "r²SCAN", "starting_structure": "a calculated one from the Materials Project"}, "ground_state": {"method": "r²SCAN", "program": "dft", "energy_above_hull_meV_per_atom": 0, "magnetic_order": "none"}, "notes_on_the_results": {"notes": ["The polarisation is given as this route's and not as the crystal's, since the route breaks covalent bonds of O and P, and so doesn't show that a field could reverse the crystal.", "The path has a gap at every point that was calculated.", "A far one, in space group P2_1/c, lies 347 meV per atom above the crystal. It gives no polarisation, since on the way to it the gap closes, or falls under 0.15 eV, in r²SCAN (whose gaps are usually too narrow)."]}, "run_times": {"this_property": ["r²SCAN relaxation, 5 runs (48 atoms): from 10 s (16 k-points, 2 steps) to 59 s (16 k-points, 28 steps) on 16 vCPUs (AMD EPYC), summing to 2.8 min.", "r²SCAN single point, 3 runs (48 atoms): from 28 s (60 k-points) to 60 s (84 k-points) on 16 vCPUs (Intel Xeon), summing to 2.4 min.", "r²SCAN single point with band energies, 4 runs (48 atoms, 16 k-points): from 10 s (bands at 5 k-points) to 1.7 min (bands at 87 k-points) on 16 vCPUs, summing to 3.4 min.", "r²SCAN single point with Berry-phase polarisation, 13 runs (48 atoms): from 12 s to 46 s (both of those: 36 k-points) on 16 vCPUs, summing to 5.9 min.", "The learned potential PET-OMat, screening of polarisation-switching paths (48 atoms, 5 paths): 64 s on 4 vCPUs (Intel Xeon).", "r²SCAN single point with Berry-phase polarisation, stopped by an error, 2 runs (48 atoms, 30 k-points): 7.6 to 8.0 min each on 16 vCPUs (Intel Xeon).", "Together these used 8.1 vCPU-hours."]}}